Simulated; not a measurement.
{"property": "how strain changes a point defect's energies", "host": "fluorite-type NiSi2", "formula": "NiSi2", "defect": "Sc on a site of Ni", "symbol": "Sc_Ni", "method": "Plane-wave PAW DFT, in a supercell of 96 sites with 6×6×6 k-points, Methfessel–Paxton smearing of 0.2 eV and the defect's own symmetry, at 0 K and without vibrations, dispersion or spin–orbit coupling. It started on that site and was rattled and relaxed, and no other site was searched. PBEsol relaxed the atoms to 0.005 eV/Å without strain, and to 0.01 at each strain of the series. r²SCAN and RPBE each moved the atoms again, without strain. Each method has its own lattice and elastic constants, and its cutoff's middle is 390 eV in PBEsol, 570 eV in r²SCAN and 390 eV in RPBE. Each relaxed cell was searched for lower electronic states of that symmetry. A strained one starts from the unstrained structure and magnetic order, so another form may come lower under strain. Dipoles come from the stress less the perfect supercell's, averaged over the defect's own symmetry.", "known_error": "On about 4×4×4 k-points the main method (PBEsol, or RPBE in Fe, Co and Ni) missed 63 measured volumes of solutes and vacancies in elemental metals by just over 25% of their mean size on average, with every clear sign right, which narrowly fails a mark that was set beforehand. It was worst in iron and for both vacancies that were checked, whose contractions came out about twice the measured ones. No compound was checked. The series' departures from straight lines depend on the k-mesh, and are unsure.", "definitions": "Strain and stress are positive in tension. The conventional cell's a lies along x and its b in the plane of x and y, and tensors are listed as xx, yy, zz, yz, xz and xy. The elastic dipole is minus the formation energy's slope in the strain, with the atoms' chemical potentials fixed. The relaxation volume is that energy's slope in the pressure, where 1 Å³ is 6.24 meV/GPa. It's the crystal's change of volume at a fixed number of sites. An atom's listed neighbours are only its nearest, and may leave out bonds that are over about a tenth longer. Under biaxial strain the crystal is a film on the named plane with a free face, and under uniaxial stress a bar along the named direction with free sides, both by linear elasticity.", "notes": [], "host_crystal": {"space_group": "Fm-3m", "a_b_c_Å": {"PBEsol": [5.39, 5.39, 5.39], "r²SCAN": [5.386, 5.386, 5.386], "RPBE": [5.479, 5.479, 5.479]}, "volume_per_atom_Å3": {"PBEsol": 13.05, "r²SCAN": 13.02, "RPBE": 13.7}, "bulk_modulus_GPa": {"PBEsol": 160, "r²SCAN": 162, "RPBE": 138}, "elastic_constants_in_PBEsol_GPa": {"C11": 198, "C12": 141, "C44": 81}}, "structure_in_PBEsol": {"point_group_within_0.04_Å": "m-3m", "in_words": "One Sc has 8 Si at 2.55 Å, and lies on a site of Ni, which in the perfect crystal has 8 neighbours at a mean 2.33 Å.", "nearest_atoms_Å": ["Sc 0.00 0.00 0.00", "Si 1.47 1.47 1.47", "Si -1.47 1.47 -1.47", "Si -1.47 -1.47 1.47", "Si -1.47 -1.47 -1.47", "Si 1.47 1.47 -1.47", "Si 1.47 -1.47 1.47", "Si 1.47 -1.47 -1.47", "Si -1.47 1.47 1.47"]}, "Bader_charges_and_volumes_in_PBEsol": "Sc +1.17 e and 10.0 Å³; the perfect host's Ni -0.98 e and 13.4 Å³; the perfect host's Si +0.49 e and 12.9 Å³", "elastic_dipole_eV": {"PBEsol": [19.8, 19.8, 19.8, 0.0, 0.0, 0.0], "r²SCAN": [22.5, 22.5, 22.5, 0.0, 0.0, 0.0], "RPBE": [18.8, 18.8, 18.8, 0.0, 0.0, 0.0]}, "relaxation_volume_Å3": {"PBEsol": 19.8, "r²SCAN": 22.3, "RPBE": 21.9}, "slopes_of_the_formation_energy": {"meV_per_%_of_biaxial_strain": {"(0 0 1)": {"PBEsol": -113, "r²SCAN": -138, "RPBE": -109}}, "meV_per_%_of_strain_under_uniaxial_stress": {"[1 0 0]": {"PBEsol": -33, "r²SCAN": -41, "RPBE": -32}}}, "agreement_of_the_methods": "Each of the defect's volumes and slopes has 3 methods. Of the 3 that aren't close to zero, they agree on every sign, and their range is a median 21% of the largest size.", "series_in_PBEsol": {"hydrostatic_pressure": {"volume_change_%": [-1.5, 0.0, 1.5], "pressure_GPa": [2.49, 0.0, -2.32], "defect": {"change_in_formation_energy_meV": [300, 0, -293], "mean_distance_from_Sc_to_its_8_nearest_Si_Å": [2.536, 2.553, 2.57]}}, "biaxial_strain_on_(0 0 1)": {"strain_%": [-2.0, -1.0, 0.0, 1.0, 2.0], "stress_GPa": [-3.0, -1.44, 0.0, 1.37, 2.76], "volume_change_per_unit_strain": 0.57, "defect": {"change_in_formation_energy_meV": [276, 130, 0, -96, -169], "mean_distance_from_Sc_to_its_8_nearest_Si_Å": [2.54, 2.546, 2.553, 2.56, 2.568]}}, "uniaxial_stress_along_[1 0 0]": {"strain_%": [-1.0, 0.0, 1.0], "stress_GPa": [-0.8, 0.0, 0.81], "volume_change_per_unit_strain": 0.17, "defect": {"change_in_formation_energy_meV": [40, 0, -27], "mean_distance_from_Sc_to_its_8_nearest_Si_Å": [2.551, 2.553, 2.555]}}}, "run_times": ["PBEsol relaxation, in the DFT code (96 atoms): 54 s on 16 vCPUs (AMD EPYC).", "PBEsol relaxation and search for lower states of the perfect supercell, in the DFT code (96 atoms): 55 s on 16 vCPUs (AMD EPYC).", "PBEsol relaxation and search for lower states, in the DFT code (96 atoms): 745 s on 16 vCPUs (Intel Xeon).", "PBEsol relaxations and searches for lower states under strain of the perfect supercell, in the DFT code, 3 runs (96 atoms): 97 to 246 s each on 16 vCPUs (AMD EPYC).", "PBEsol relaxations and searches for lower states under strain, in the DFT code, 3 runs (96 atoms): 149 to 816 s each on 16 vCPUs (AMD EPYC).", "r²SCAN relaxation and search for lower states of the perfect supercell, in the DFT code (96 atoms): 91 s on 16 vCPUs (AMD EPYC).", "r²SCAN relaxation and search for lower states, in the DFT code (96 atoms): 460 s on 16 vCPUs (AMD EPYC 9755).", "RPBE relaxation and search for lower states of the perfect supercell, in the DFT code (96 atoms): 55 s on 16 vCPUs (AMD EPYC).", "RPBE relaxation and search for lower states, in the DFT code (96 atoms): 223 s on 16 vCPUs (AMD EPYC 9755)."]}